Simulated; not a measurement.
{"formula": "PbFe12O19", "space_group": "P6_3/mmc", "property": "the gap and the moments in a hybrid functional", "method": {"name": "a hybrid functional, starting from the crystal as relaxed in r²SCAN+U (U = 2.5 eV on Fe)", "program": "dft", "settings": {"hybrid": "B3LYP"}, "run_in": "B3LYP", "as_run": ["The DFT code calculated the crystal as relaxed in r²SCAN+U, with no atom moved and in its magnetic order, in B3LYP, which has 20% exact exchange at every range, with parameters fitted to molecules."], "in_general": "Bands and any moments are made self-consistent in the hybrid from the ground state's magnetic order, with atoms held and without spin–orbit coupling. The less a crystal screens, the more exact exchange it needs. In our tests against 125 nonmagnetic solids' measured gaps, HSE06 was mostly nearer where PBE0 gave under 5 eV, which averaged 0.5 too wide. PBE0 was nearer above. Beyond 6.5 eV both fell short. The DFT code gives the levels and the moments, and our own scripts find the band edges among them.", "caveats": ["Spin–orbit coupling, which is left out, may narrow this gap. In our tests on 186 insulators with lead, pooled over methods from PBE and r²SCAN to hybrids and G₀W₀, it took 0.3 eV off the gap in the median, and up to 1.4."]}, "notes": ["The DFT code calculated the crystal as relaxed in r²SCAN+U, with no atom moved and in its magnetic order, in B3LYP, which has 20% exact exchange at every range, with parameters fitted to molecules."], "values": {"band_gap_by_B3LYP_in_eV": 2.76}, "structure": {"cell": {"a": 5.906, "c": 23.056}, "sites": [["Pb", "2c", "1/3", "2/3", 0.25], ["Fe", "2a", 0, 0, 0], ["Fe", "2b", 0, 0, 0.25], ["Fe", "4f", "1/3", "2/3", 0.5272], ["Fe", "4f", "1/3", "2/3", 0.6909], ["Fe", "12k", 0.1687, 0.3374, 0.1091], ["O", "4e", 0, 0, 0.152], ["O", "4f", "1/3", "2/3", 0.0552], ["O", "6h", 0.8178, 0.6356, 0.25], ["O", "12k", 0.1568, 0.3136, 0.5525], ["O", "12k", 0.4966, 0.9932, 0.1507]], "relaxed_in": "r²SCAN+U (U = 2.5 eV on Fe)", "starting_structure": "a calculated one from the Materials Project"}, "notes_on_the_results": {"notes": ["Band gap (B3LYP): 2.76 eV, from the top of the valence bands at a point near k = (0.07, 0, 0) in the majority spin to the bottom of the conduction bands at Γ in the other. At their nearest, the two edges' k-points lie 0.08 Å⁻¹ apart. The least direct gap within one spin is 3.05 eV, at Γ. Spin–orbit coupling, which is left out, may narrow this gap. In our tests on 186 insulators with lead, pooled over methods from PBE and r²SCAN to hybrids and G₀W₀, it took 0.3 eV off the gap in the median, and up to 1.4. r²SCAN+U's own gap is 1.88 eV, and its least direct gap within one spin is 2.18 eV. Here k is in the reciprocal axes of the conventional cell.", "Moments in B3LYP: Fe1 3.93 (3.96 before), Fe2 3.71 (3.75 before), Fe3 3.71 (3.75 before), Fe4 3.87 (3.90 before), Fe5 3.86 (3.89 before), O1 0.42 (0.38 before), O5 0.20 (0.18 before) μB, with a net moment of 20.00 μB per formula unit."]}, "run_times": {"this_calculation": ["B3LYP single point with band energies (64 atoms, 9 k-points, bands at 1 k-point, spin-polarised): 1.8 min on 32 vCPUs (Intel Xeon)."]}}